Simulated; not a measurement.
{"material": "amorphous Ga₂O₃ on In₂AsP", "family": "amorphous insulators on silicon, germanium and other cubic channels", "design": {"channel": "In2AsP", "host": "Ga", "guest": null, "share": 0.3, "nitrogen": 0}, "what": "one periodic stack of amorphous Ga₂O₃ and In₂AsP(001), with two interfaces", "formula": "Ga70In48As20O117P20", "method": "A stack is periodic, with two abrupt interfaces on In₂AsP(001), and has no native oxide, interlayer, hydrogen or fixed charge. Both of the channel's faces end in In. The insulator has just enough extra anions to take the electrons of the faces' cut bonds. The channel is an unstrained, ordered cell of eight atoms, and not a random alloy. The insulator was melted and quenched between the faces by the learned potential PET-MAD, with every mass set to 25 u, under restraints that keep the channel whole, its back bonds free of anions, the anions apart and the film unpolarised. Then r²SCAN relaxed it for up to about eight steps at one k-point, with the channel's inner planes held, and lined up the two sides by the potentials at their atoms. The insulator's edges are medians over 6 cells of the glass alone, which PET-MAD quenched and r²SCAN relaxed. They are from PBE0 with 1/ε∞ of exact exchange, in one snapshot of PET-MAD's zero-point and 300 K vibrations. The channel's edges are HSE06's at r²SCAN's lattice, with the valence edge raised as spin–orbit coupling raises r²SCAN's. The code is our DFT code, but for the channel's lattice and spin–orbit shift and the glass's ε∞, which are VASP's.", "check_against_measurements": {"summary": "This method failed its check, against internal photoemission from one group on 12 channels and photoemission from seven groups on silicon. Between channels, a change in the insulator's conduction edge over the channel's valence edge was 0.68 eV off (root mean square), where 0.5 was allowed and predicting no change gives 0.70. A change of insulator was 0.69 eV off for electrons, against 0.64, and 0.87 for holes, against 0.92. Without silica, both were about twice as far off as predicting no change. Against internal photoemission, the conduction edges of insulators other than silica lay 0.5 eV too low on silicon, on average, and 0.5 eV too high on germanium. Barriers for holes were 0.7 eV too high on average, and Al₂O₃'s and HfO₂'s on silicon 0.9 to 2.3 eV too high. Nine of the alloy channels weren't compared, SiGe among them. The channel's gap, which the barrier for electrons subtracts, is unchecked, as are the density, the permittivity and the bonds.", "properties": {}}, "caveats": ["The potential feels no long-range field, and it sets where the ions near the interface end up, and so the interface's dipole. Melting eight pairs again in r²SCAN moved their mean barriers by up to 0.7 eV, and the standard errors leave that out.", "A stack has a gap if r²SCAN gives it over 0.3 eV at its one k-point. The others are averaged in, and the mean is unsound if they are the majority.", "By our own rule, a cell is partly crystallised if its cations' strongest Bragg peak is over half a perfect crystal's. Glassy ones have 0.15 to 0.4 of it, and some lie between.", "The hybrid's gaps of these glasses can miss those of real films by about 2 eV either way. Silica's is 9.9 eV against a measured 8.9 (Afanas'ev and Stesmans, 2000)."], "this_stack": {"electron_barrier_ev": 0.866, "hole_barrier_ev": 3.077, "r2scan_gap_at_one_k_point_ev": 1.17}, "mean_of_all_stacks": {"electron_barrier_ev": 0.741, "hole_barrier_ev": 3.202, "percent_with_a_gap": 100.0}, "partly_crystallised": false, "strongest_bragg_peak_of_the_cations": 0.169, "mean_atom_of_the_channel_faces": {"bonds_to_insulator_anions": 2.625, "bonds_to_insulator_cations": 0.25, "bonds_along_the_face": 0.0, "share_with_under_four_bonds": 0.0}, "largest_force_left_ev_angstrom": 0.353, "quench_ps": 14.1, "structure_from_learned_potential": {"lattice_angstrom": [[12.012, 0.0, 0.0], [0.0, 12.012, 0.0], [0.0, 0.0, 33.47]], "sites_fractional": [["In", 0.9901, 0.9774, 0.4384], ["In", 0.2105, 0.2165, 0.4471], ["In", 0.9726, 0.4663, 0.4497], ["In", 0.2902, 0.8113, 0.4528], ["In", 0.5267, 0.0104, 0.4334], ["In", 0.7349, 0.2456, 0.4468], ["In", 0.4953, 0.5136, 0.4506], ["In", 0.8081, 0.7934, 0.4725], ["P", 0.1214, 0.3721, 0.4053], ["As", 0.3684, 0.1305, 0.4014], ["P", 0.1407, 0.8751, 0.3999], ["As", 0.3733, 0.6405, 0.4035], ["P", 0.6191, 0.3832, 0.4056], ["As", 0.8694, 0.127, 0.4], ["P", 0.6505, 0.8649, 0.4048], ["As", 0.8633, 0.6283, 0.4119], ["In", 0.0031, 0.2508, 0.3581], ["In", 0.2483, 0.0036, 0.3558], ["In", 0.0024, 0.7414, 0.3625], ["In", 0.248, 0.504, 0.3604], ["In", 0.5053, 0.256, 0.3592], ["In", 0.7454, 0.9979, 0.3571], ["In", 0.5137, 0.7546, 0.3598], ["In", 0.7467, 0.5062, 0.3609], ["P", 0.125, 0.125, 0.314], ["As", 0.375, 0.375, 0.314], ["P", 0.125, 0.625, 0.314], ["As", 0.375, 0.875, 0.314], ["P", 0.625, 0.125, 0.314], ["As", 0.875, 0.375, 0.314], ["P", 0.625, 0.625, 0.314], ["As", 0.875, 0.875, 0.314], ["In", 0.004, 0.0, 0.2692], ["In", 0.246, 0.25, 0.2692], ["In", 0.004, 0.5, 0.2692], ["In", 0.246, 0.75, 0.2692], ["In", 0.504, 0.0, 0.2692], ["In", 0.746, 0.25, 0.2692], ["In", 0.504, 0.5, 0.2692], ["In", 0.746, 0.75, 0.2692], ["P", 0.125, 0.375, 0.2243], ["As", 0.375, 0.125, 0.2243], ["P", 0.125, 0.875, 0.2243], ["As", 0.375, 0.625, 0.2243], ["P", 0.625, 0.375, 0.2243], ["As", 0.875, 0.125, 0.2243], ["P", 0.625, 0.875, 0.2243], ["As", 0.875, 0.625, 0.2243], ["In", 0.004, 0.25, 0.1794], ["In", 0.246, 0.0, 0.1794], ["In", 0.004, 0.75, 0.1794], ["In", 0.246, 0.5, 0.1794], ["In", 0.504, 0.25, 0.1794], ["In", 0.746, 0.0, 0.1794], ["In", 0.504, 0.75, 0.1794], ["In", 0.746, 0.5, 0.1794], ["P", 0.125, 0.125, 0.1346], ["As", 0.375, 0.375, 0.1346], ["P", 0.125, 0.625, 0.1346], ["As", 0.375, 0.875, 0.1346], ["P", 0.625, 0.125, 0.1346], ["As", 0.875, 0.375, 0.1346], ["P", 0.625, 0.625, 0.1346], ["As", 0.875, 0.875, 0.1346], ["In", 0.0033, 0.0057, 0.0899], ["In", 0.2434, 0.2494, 0.0882], ["In", 0.0017, 0.5032, 0.0895], ["In", 0.2501, 0.7463, 0.0894], ["In", 0.5063, 0.0008, 0.0879], ["In", 0.7436, 0.2511, 0.0903], ["In", 0.503, 0.5032, 0.0892], ["In", 0.7406, 0.7568, 0.0902], ["P", 0.1124, 0.3703, 0.0452], ["As", 0.383, 0.1332, 0.042], ["P", 0.1305, 0.8813, 0.0483], ["As", 0.3788, 0.6255, 0.0419], ["P", 0.6305, 0.3813, 0.0448], ["As", 0.8712, 0.1287, 0.0445], ["P", 0.6314, 0.8797, 0.0417], ["As", 0.8742, 0.6389, 0.0465], ["In", 0.9581, 0.2826, 0.9972], ["In", 0.2747, 0.9775, 0.0046], ["In", 0.0038, 0.7671, 0.0038], ["In", 0.2287, 0.5041, 0.0038], ["In", 0.489, 0.2903, 0.9992], ["In", 0.7579, 0.0013, 0.9937], ["In", 0.5128, 0.7514, 0.9968], ["In", 0.7519, 0.5116, 0.0018], ["O", 0.9932, 0.8588, 0.753], ["Ga", 0.3184, 0.8526, 0.928], ["O", 0.4396, 0.9973, 0.8105], ["Ga", 0.6405, 0.6487, 0.9228], ["O", 0.0092, 0.5467, 0.5042], ["Ga", 0.9937, 0.3801, 0.6108], ["O", 0.153, 0.097, 0.559], ["Ga", 0.4828, 0.6523, 0.6756], ["O", 0.3536, 0.3829, 0.9794], ["O", 0.4998, 0.8434, 0.56], ["Ga", 0.3943, 0.1228, 0.7736], ["Ga", 0.6297, 0.2507, 0.7388], ["O", 0.1571, 0.4411, 0.9461], ["Ga", 0.7842, 0.9711, 0.8572], ["Ga", 0.8068, 0.1727, 0.603], ["O", 0.1211, 0.2972, 0.7478], ["Ga", 0.2797, 0.0602, 0.6829], ["Ga", 0.8372, 0.4066, 0.7845], ["Ga", 0.1625, 0.0747, 0.8272], ["O", 0.2362, 0.8876, 0.5126], ["O", 0.0141, 0.3269, 0.555], ["Ga", 0.6711, 0.5496, 0.6078], ["O", 0.4295, 0.2787, 0.6402], ["Ga", 0.89, 0.6347, 0.6327], ["O", 0.3833, 0.207, 0.823], ["O", 0.5675, 0.5435, 0.6493], ["O", 0.9182, 0.276, 0.7907], ["O", 0.4264, 0.9155, 0.472], ["Ga", 0.2588, 0.5702, 0.8186], ["O", 0.6166, 0.5295, 0.4982], ["O", 0.5282, 0.1457, 0.7507], ["O", 0.35, 0.9519, 0.7089], ["Ga", 0.0684, 0.3383, 0.8008], ["Ga", 0.408, 0.0615, 0.8599], ["O", 0.8183, 0.9072, 0.6951], ["O", 0.8872, 0.7124, 0.5264], ["Ga", 0.6192, 0.4048, 0.8207], ["O", 0.5683, 0.7765, 0.9359], ["Ga", 0.6192, 0.7432, 0.7456], ["Ga", 0.1207, 0.3801, 0.7005], ["Ga", 0.3903, 0.302, 0.694], ["O", 0.7548, 0.4882, 0.8224], ["Ga", 0.5661, 0.9072, 0.9078], ["Ga", 0.2523, 0.6108, 0.7225], ["O", 0.6402, 0.4076, 0.5863], ["Ga", 0.4952, 0.6343, 0.8298], ["O", 0.5399, 0.7497, 0.7957], ["O", 0.7901, 0.1589, 0.9574], ["Ga", 0.4894, 0.9289, 0.6933], ["O", 0.8581, 0.8716, 0.8919], ["O", 0.5182, 0.5038, 0.8004], ["O", 0.8196, 0.4435, 0.5391], ["O", 0.7904, 0.6282, 0.9092], ["Ga", 0.5741, 0.6716, 0.52], ["Ga", 0.3512, 0.353, 0.5345], ["Ga", 0.9717, 0.5539, 0.7153], ["O", 0.3243, 0.5625, 0.7688], ["O", 0.6358, 0.9159, 0.8568], ["O", 0.9871, 0.8041, 0.4644], ["O", 0.6081, 0.0264, 0.6856], ["Ga", 0.219, 0.7895, 0.5558], ["O", 0.4086, 0.7059, 0.6296], ["O", 0.9193, 0.8021, 0.6179], ["O", 0.4188, 0.9275, 0.8943], ["O", 0.2048, 0.4242, 0.8234], ["Ga", 0.968, 0.9632, 0.7926], ["Ga", 0.0041, 0.4476, 0.9343], ["O", 0.8572, 0.1625, 0.5489], ["Ga", 0.4199, 0.5991, 0.589], ["Ga", 0.8945, 0.1681, 0.9156], ["O", 0.406, 0.452, 0.5805], ["Ga", 0.4576, 0.5068, 0.7484], ["O", 0.9293, 0.2302, 0.6979], ["Ga", 0.1358, 0.6627, 0.9317], ["O", 0.1039, 0.0867, 0.4716], ["O", 0.6925, 0.3375, 0.6956], ["O", 0.2047, 0.9513, 0.9464], ["O", 0.1362, 0.6706, 0.8118], ["O", 0.0206, 0.7798, 0.9321], ["O", 0.5353, 0.7819, 0.6986], ["O", 0.1203, 0.6393, 0.9858], ["Ga", 0.0078, 0.1495, 0.6594], ["Ga", 0.9953, 0.6076, 0.812], ["Ga", 0.258, 0.3245, 0.9415], ["O", 0.2367, 0.2747, 0.5042], ["Ga", 0.8942, 0.1808, 0.7493], ["O", 0.0119, 0.0618, 0.9167], ["Ga", 0.9171, 0.7123, 0.8973], ["Ga", 0.6682, 0.4201, 0.5313], ["Ga", 0.1347, 0.0018, 0.5155], ["O", 0.2766, 0.1152, 0.6317], ["Ga", 0.8814, 0.3057, 0.5252], ["O", 0.6558, 0.1578, 0.6061], ["O", 0.2001, 0.6772, 0.4821], ["O", 0.3201, 0.1796, 0.7177], ["O", 0.8927, 0.6842, 0.8425], ["O", 0.977, 0.4601, 0.8115], ["O", 0.5644, 0.6278, 0.5728], ["Ga", 0.4544, 0.9543, 0.5234], ["O", 0.3832, 0.0679, 0.5469], ["O", 0.2642, 0.7184, 0.9164], ["O", 0.078, 0.7413, 0.5535], ["O", 0.3853, 0.8623, 0.9787], ["O", 0.204, 0.1894, 0.9547], ["O", 0.7524, 0.1359, 0.7396], ["O", 0.0872, 0.2561, 0.6294], ["Ga", 0.141, 0.2467, 0.5467], ["O", 0.4462, 0.6751, 0.4897], ["O", 0.621, 0.91, 0.7557], ["O", 0.5879, 0.1476, 0.4652], ["Ga", 0.7136, 0.9962, 0.7246], ["O", 0.1238, 0.0859, 0.6906], ["O", 0.0089, 0.0882, 0.7625], ["O", 0.6909, 0.3308, 0.7805], ["Ga", 0.2529, 0.27, 0.6283], ["O", 0.2529, 0.0737, 0.8729], ["O", 0.0206, 0.5803, 0.9055], ["Ga", 0.9581, 0.9233, 0.9295], ["O", 0.6827, 0.9075, 0.6167], ["O", 0.9004, 0.9064, 0.9799], ["O", 0.7829, 0.5114, 0.6574], ["O", 0.9327, 0.6758, 0.6841], ["O", 0.4873, 0.2761, 0.5453], ["O", 0.8937, 0.3186, 0.471], ["O", 0.6002, 0.0207, 0.5334], ["O", 0.9776, 0.5341, 0.5986], ["O", 0.126, 0.5217, 0.7217], ["O", 0.6685, 0.7891, 0.5128], ["Ga", 0.3157, 0.6033, 0.5054], ["O", 0.463, 0.9649, 0.6358], ["O", 0.527, 0.1334, 0.8843], ["O", 0.3649, 0.4618, 0.4949], ["O", 0.998, 0.4291, 0.6699], ["Ga", 0.7593, 0.6087, 0.8528], ["Ga", 0.2739, 0.2977, 0.8426], ["Ga", 0.6624, 0.8883, 0.558], ["Ga", 0.1444, 0.1437, 0.7422], ["Ga", 0.8305, 0.9155, 0.6379], ["O", 0.339, 0.3161, 0.8936], ["Ga", 0.8708, 0.024, 0.5249], ["O", 0.8236, 0.974, 0.8058], ["O", 0.5879, 0.3754, 0.8712], ["O", 0.8122, 0.9223, 0.5596], ["O", 0.764, 0.7164, 0.7487], ["Ga", 0.1704, 0.0809, 0.9201], ["O", 0.2729, 0.8865, 0.595], ["O", 0.613, 0.6386, 0.8671], ["Ga", 0.5831, 0.1707, 0.5204], ["O", 0.3617, 0.6247, 0.8517], ["O", 0.8645, 0.4508, 0.7317], ["O", 0.7809, 0.1139, 0.8823], ["O", 0.1315, 0.2283, 0.8344], ["O", 0.6976, 0.2786, 0.5121], ["O", 0.8374, 0.9759, 0.4748], ["Ga", 0.8794, 0.7803, 0.7244], ["O", 0.8994, 0.4415, 0.9764], ["Ga", 0.6611, 0.4899, 0.6921], ["O", 0.86, 0.3045, 0.6239], ["Ga", 0.1019, 0.7529, 0.7629], ["Ga", 0.8472, 0.3617, 0.6794], ["O", 0.252, 0.3579, 0.6739], ["O", 0.2501, 0.3143, 0.5769], ["O", 0.5641, 0.2562, 0.9444], ["O", 0.9769, 0.6522, 0.7592], ["O", 0.0037, 0.9501, 0.5361], ["Ga", 0.2809, 0.0422, 0.5841], ["O", 0.787, 0.6337, 0.5907], ["O", 0.0696, 0.9595, 0.8322], ["O", 0.641, 0.9981, 0.9432], ["Ga", 0.6579, 0.1404, 0.9224], ["Ga", 0.5596, 0.9038, 0.8068], ["O", 0.4867, 0.3671, 0.7278], ["Ga", 0.9408, 0.8222, 0.5628], ["O", 0.8937, 0.0654, 0.6324], ["O", 0.2389, 0.0784, 0.7787], ["Ga", 0.5057, 0.3402, 0.5984], ["Ga", 0.4924, 0.2834, 0.8944], ["O", 0.9791, 0.2906, 0.929], ["O", 0.6213, 0.5903, 0.9723], ["O", 0.305, 0.659, 0.5576], ["Ga", 0.6022, 0.0349, 0.6302], ["O", 0.5836, 0.5851, 0.7265], ["Ga", 0.904, 0.5687, 0.5491], ["Ga", 0.4202, 0.8444, 0.607], ["O", 0.2079, 0.7518, 0.7266], ["O", 0.3763, 0.5622, 0.6965], ["Ga", 0.0475, 0.6978, 0.4983]]}, "structure_after_r2scan": {"lattice_angstrom": [[12.012, 0.0, 0.0], [0.0, 12.012, 0.0], [0.0, 0.0, 33.47]], "sites_fractional": [["In", 0.9909, 0.965, 0.4413], ["In", 0.2091, 0.2059, 0.4502], ["In", 0.9729, 0.452, 0.4518], ["In", 0.2895, 0.796, 0.4541], ["In", 0.5248, 0.9996, 0.4357], ["In", 0.7342, 0.2354, 0.4493], ["In", 0.4989, 0.4992, 0.4534], ["In", 0.8148, 0.7722, 0.476], ["P", 0.1232, 0.3637, 0.407], ["As", 0.3676, 0.123, 0.404], ["P", 0.1397, 0.8666, 0.4015], ["As", 0.3785, 0.6316, 0.4054], ["P", 0.6202, 0.3738, 0.4069], ["As", 0.8712, 0.1188, 0.4029], ["P", 0.6502, 0.8594, 0.4051], ["As", 0.8648, 0.618, 0.4138], ["In", 0.0005, 0.2467, 0.3594], ["In", 0.2449, 0.9999, 0.357], ["In", 0.9999, 0.7377, 0.363], ["In", 0.2472, 0.5023, 0.3616], ["In", 0.5011, 0.2507, 0.36], ["In", 0.7432, 0.996, 0.3581], ["In", 0.5118, 0.753, 0.3603], ["In", 0.7435, 0.502, 0.3616], ["P", 0.125, 0.125, 0.314], ["As", 0.375, 0.375, 0.314], ["P", 0.125, 0.625, 0.314], ["As", 0.375, 0.875, 0.314], ["P", 0.625, 0.125, 0.314], ["As", 0.875, 0.375, 0.314], ["P", 0.625, 0.625, 0.314], ["As", 0.875, 0.875, 0.314], ["In", 0.004, 0.0, 0.2692], ["In", 0.246, 0.25, 0.2692], ["In", 0.004, 0.5, 0.2692], ["In", 0.246, 0.75, 0.2692], ["In", 0.504, 0.0, 0.2692], ["In", 0.746, 0.25, 0.2692], ["In", 0.504, 0.5, 0.2692], ["In", 0.746, 0.75, 0.2692], ["P", 0.125, 0.375, 0.2243], ["As", 0.375, 0.125, 0.2243], ["P", 0.125, 0.875, 0.2243], ["As", 0.375, 0.625, 0.2243], ["P", 0.625, 0.375, 0.2243], ["As", 0.875, 0.125, 0.2243], ["P", 0.625, 0.875, 0.2243], ["As", 0.875, 0.625, 0.2243], ["In", 0.004, 0.25, 0.1794], ["In", 0.246, 0.0, 0.1794], ["In", 0.004, 0.75, 0.1794], ["In", 0.246, 0.5, 0.1794], ["In", 0.504, 0.25, 0.1794], ["In", 0.746, 0.0, 0.1794], ["In", 0.504, 0.75, 0.1794], ["In", 0.746, 0.5, 0.1794], ["P", 0.125, 0.125, 0.1346], ["As", 0.375, 0.375, 0.1346], ["P", 0.125, 0.625, 0.1346], ["As", 0.375, 0.875, 0.1346], ["P", 0.625, 0.125, 0.1346], ["As", 0.875, 0.375, 0.1346], ["P", 0.625, 0.625, 0.1346], ["As", 0.875, 0.875, 0.1346], ["In", 0.9996, 0.0083, 0.0894], ["In", 0.2445, 0.2491, 0.0889], ["In", 0.9991, 0.5042, 0.0892], ["In", 0.2509, 0.7436, 0.0897], ["In", 0.5044, 0.0023, 0.0884], ["In", 0.7497, 0.2462, 0.0887], ["In", 0.5054, 0.5008, 0.0889], ["In", 0.7412, 0.755, 0.0893], ["P", 0.1173, 0.3732, 0.0457], ["As", 0.3786, 0.1311, 0.0413], ["P", 0.1232, 0.8744, 0.0494], ["As", 0.3777, 0.6216, 0.0411], ["P", 0.6288, 0.3741, 0.0444], ["As", 0.8806, 0.1323, 0.0393], ["P", 0.6277, 0.8811, 0.0416], ["As", 0.8687, 0.6314, 0.0439], ["In", 0.9986, 0.2716, 0.9912], ["In", 0.2666, 0.9716, 0.0076], ["In", 0.9974, 0.7639, 0.0029], ["In", 0.2241, 0.5068, 0.0015], ["In", 0.4817, 0.2903, 0.999], ["In", 0.7518, 0.0015, 0.9935], ["In", 0.5029, 0.7562, 0.9979], ["In", 0.7559, 0.4922, 0.9992], ["O", 0.9805, 0.8355, 0.7574], ["Ga", 0.301, 0.8561, 0.9282], ["O", 0.4288, 0.9829, 0.8094], ["Ga", 0.6283, 0.632, 0.9236], ["O", 0.012, 0.5286, 0.507], ["Ga", 0.9899, 0.3594, 0.6154], ["O", 0.1571, 0.0772, 0.5621], ["Ga", 0.4782, 0.6352, 0.677], ["O", 0.3418, 0.3755, 0.9773], ["O", 0.5044, 0.8276, 0.5637], ["Ga", 0.3692, 0.0873, 0.7699], ["Ga", 0.6282, 0.2144, 0.7418], ["O", 0.144, 0.4386, 0.9436], ["Ga", 0.7646, 0.9579, 0.8564], ["Ga", 0.8044, 0.1502, 0.6049], ["O", 0.0979, 0.2757, 0.7493], ["Ga", 0.266, 0.0351, 0.6884], ["Ga", 0.8205, 0.3856, 0.7872], ["Ga", 0.1425, 0.0524, 0.8309], ["O", 0.2388, 0.8685, 0.5153], ["O", 0.015, 0.3068, 0.5599], ["Ga", 0.6737, 0.5197, 0.6154], ["O", 0.4297, 0.251, 0.6449], ["Ga", 0.9012, 0.6299, 0.6324], ["O", 0.3621, 0.1829, 0.8201], ["O", 0.5459, 0.5165, 0.6493], ["O", 0.9004, 0.2548, 0.7945], ["O", 0.4262, 0.9021, 0.4742], ["Ga", 0.2414, 0.5471, 0.8204], ["O", 0.6253, 0.5084, 0.5008], ["O", 0.4868, 0.1597, 0.7391], ["O", 0.3588, 0.9576, 0.7213], ["Ga", 0.0502, 0.319, 0.8025], ["Ga", 0.3932, 0.0524, 0.8586], ["O", 0.8156, 0.8788, 0.6981], ["O", 0.8882, 0.6922, 0.5318], ["Ga", 0.6007, 0.3893, 0.8209], ["O", 0.5551, 0.7607, 0.9365], ["Ga", 0.6041, 0.7166, 0.7476], ["Ga", 0.1185, 0.3584, 0.7019], ["Ga", 0.3986, 0.2612, 0.7016], ["O", 0.7368, 0.4712, 0.8233], ["Ga", 0.5512, 0.8922, 0.9085], ["Ga", 0.2359, 0.5972, 0.7233], ["O", 0.6382, 0.3824, 0.5903], ["Ga", 0.4776, 0.614, 0.8323], ["O", 0.5191, 0.7296, 0.7967], ["O", 0.7713, 0.1515, 0.954], ["Ga", 0.4937, 0.9164, 0.7019], ["O", 0.8399, 0.861, 0.8912], ["O", 0.5034, 0.4903, 0.7997], ["O", 0.8216, 0.4243, 0.5444], ["O", 0.7785, 0.6176, 0.9081], ["Ga", 0.5826, 0.6486, 0.5237], ["Ga", 0.3522, 0.3351, 0.5382], ["Ga", 0.9585, 0.5236, 0.7162], ["O", 0.3048, 0.5478, 0.7704], ["O", 0.6183, 0.8982, 0.8568], ["O", 0.9938, 0.7845, 0.4688], ["O", 0.6154, 0.0096, 0.6898], ["Ga", 0.2262, 0.7697, 0.5588], ["O", 0.4094, 0.6885, 0.6308], ["O", 0.9254, 0.7868, 0.6204], ["O", 0.4059, 0.9214, 0.8938], ["O", 0.1885, 0.4014, 0.8237], ["Ga", 0.9508, 0.9409, 0.7957], ["Ga", 0.9916, 0.4411, 0.9291], ["O", 0.8581, 0.1431, 0.5513], ["Ga", 0.4266, 0.5766, 0.5923], ["Ga", 0.8749, 0.1653, 0.9126], ["O", 0.4051, 0.4292, 0.5835], ["Ga", 0.4393, 0.5004, 0.7485], ["O", 0.9087, 0.202, 0.7001], ["Ga", 0.1231, 0.6624, 0.9284], ["O", 0.1067, 0.0715, 0.4748], ["O", 0.6793, 0.2944, 0.698], ["O", 0.1948, 0.9589, 0.9493], ["O", 0.1205, 0.6496, 0.8134], ["O", 0.0056, 0.7748, 0.93], ["O", 0.5271, 0.7653, 0.7008], ["O", 0.1192, 0.6419, 0.9828], ["Ga", 0.0001, 0.128, 0.6633], ["Ga", 0.9782, 0.589, 0.8134], ["Ga", 0.2411, 0.3206, 0.9411], ["O", 0.2342, 0.2616, 0.5082], ["Ga", 0.8811, 0.1612, 0.7525], ["O", 0.9923, 0.0568, 0.9161], ["Ga", 0.9018, 0.7055, 0.8956], ["Ga", 0.6696, 0.4015, 0.5361], ["Ga", 0.1387, 0.9839, 0.5182], ["O", 0.2722, 0.0909, 0.6377], ["Ga", 0.8829, 0.2878, 0.5286], ["O", 0.6538, 0.1325, 0.6079], ["O", 0.2062, 0.6579, 0.4843], ["O", 0.2868, 0.1608, 0.7232], ["O", 0.875, 0.6718, 0.8408], ["O", 0.9604, 0.4418, 0.8133], ["O", 0.5706, 0.6026, 0.5758], ["Ga", 0.4567, 0.9356, 0.526], ["O", 0.3892, 0.0456, 0.553], ["O", 0.2431, 0.7298, 0.9099], ["O", 0.0835, 0.7241, 0.5565], ["O", 0.3728, 0.8594, 0.978], ["O", 0.1511, 0.2022, 0.9563], ["O", 0.7398, 0.1047, 0.7485], ["O", 0.085, 0.2376, 0.6366], ["Ga", 0.1428, 0.2275, 0.5513], ["O", 0.4561, 0.6534, 0.4924], ["O", 0.5956, 0.8984, 0.7556], ["O", 0.5872, 0.137, 0.4672], ["Ga", 0.716, 0.9638, 0.7294], ["O", 0.1094, 0.0544, 0.6944], ["O", 0.9915, 0.0648, 0.7652], ["O", 0.6727, 0.3064, 0.7832], ["Ga", 0.2566, 0.2488, 0.6344], ["O", 0.2357, 0.0645, 0.8759], ["O", 0.0098, 0.5766, 0.9019], ["Ga", 0.9402, 0.9166, 0.9281], ["O", 0.6835, 0.8879, 0.6195], ["O", 0.8899, 0.9006, 0.9792], ["O", 0.7511, 0.4705, 0.6638], ["O", 0.9135, 0.6479, 0.6864], ["O", 0.4871, 0.2545, 0.5482], ["O", 0.895, 0.3055, 0.4744], ["O", 0.6041, 0.0013, 0.5331], ["O", 0.9817, 0.5167, 0.6022], ["O", 0.1152, 0.5023, 0.7218], ["O", 0.6731, 0.7689, 0.5156], ["Ga", 0.3232, 0.5857, 0.5077], ["O", 0.4626, 0.9432, 0.6432], ["O", 0.5141, 0.1253, 0.8817], ["O", 0.3694, 0.4424, 0.4974], ["O", 0.9864, 0.4049, 0.6735], ["Ga", 0.7435, 0.5951, 0.8526], ["Ga", 0.256, 0.2729, 0.8425], ["Ga", 0.6644, 0.8708, 0.56], ["Ga", 0.1274, 0.122, 0.7456], ["Ga", 0.8292, 0.8956, 0.6409], ["O", 0.3191, 0.2908, 0.894], ["Ga", 0.8718, 0.0053, 0.5271], ["O", 0.8035, 0.9473, 0.8046], ["O", 0.5601, 0.3708, 0.8712], ["O", 0.8147, 0.9033, 0.5621], ["O", 0.7489, 0.7151, 0.7574], ["Ga", 0.1469, 0.0817, 0.9224], ["O", 0.276, 0.8673, 0.5984], ["O", 0.5975, 0.6236, 0.8678], ["Ga", 0.5853, 0.1532, 0.5228], ["O", 0.3452, 0.5942, 0.8545], ["O", 0.8527, 0.4224, 0.7346], ["O", 0.7632, 0.1012, 0.8795], ["O", 0.1135, 0.2069, 0.8346], ["O", 0.6999, 0.2615, 0.5153], ["O", 0.8401, 0.9555, 0.4771], ["Ga", 0.8699, 0.7501, 0.7291], ["O", 0.9071, 0.4268, 0.9756], ["Ga", 0.6185, 0.4408, 0.694], ["O", 0.8559, 0.2818, 0.626], ["Ga", 0.0897, 0.7322, 0.7654], ["Ga", 0.829, 0.3369, 0.6817], ["O", 0.2554, 0.3358, 0.6796], ["O", 0.254, 0.2865, 0.5822], ["O", 0.5464, 0.2412, 0.9441], ["O", 0.9632, 0.6286, 0.7593], ["O", 0.0062, 0.9337, 0.5383], ["Ga", 0.2824, 0.0232, 0.5888], ["O", 0.7853, 0.6101, 0.5979], ["O", 0.0447, 0.9419, 0.8377], ["O", 0.6267, 0.9845, 0.9426], ["Ga", 0.6407, 0.126, 0.9211], ["Ga", 0.5422, 0.8814, 0.8077], ["O", 0.4846, 0.3744, 0.7216], ["Ga", 0.9465, 0.8064, 0.5646], ["O", 0.8909, 0.0429, 0.6347], ["O", 0.2148, 0.0448, 0.782], ["Ga", 0.5028, 0.3152, 0.6021], ["Ga", 0.4754, 0.2716, 0.8956], ["O", 0.961, 0.2902, 0.917], ["O", 0.6193, 0.5633, 0.9708], ["O", 0.3124, 0.6398, 0.5598], ["Ga", 0.6011, 0.0135, 0.6349], ["O", 0.5723, 0.5696, 0.7264], ["Ga", 0.9088, 0.5479, 0.552], ["Ga", 0.4243, 0.8281, 0.6107], ["O", 0.1909, 0.7383, 0.7274], ["O", 0.3629, 0.5591, 0.6989], ["Ga", 0.0558, 0.678, 0.5016]]}, "definitions": "The barrier for holes is the channel's valence edge less the insulator's, and that for electrons is the insulator's conduction edge less the channel's. By our own rule, the glass's valence edge passes over one filled level for every 20 anions, which in oxides usually puts it 0.2 to 0.7 eV under the highest, and with nitrogen can put it further. Its conduction edge passes over up to as many empty levels that are spread over fewer than ten atoms.", "run_times": ["r²SCAN and HSE06 on the channel's crystal in our DFT code (8 atoms): 118 s on 16 vCPUs (AMD EPYC).", "melt, quench and vibrations of the glass with PET-MAD, 6 runs (125 atoms): 2,142 to 2,286 s each on 4 vCPUs (AMD EPYC).", "r²SCAN relaxation of the glass in our DFT code, 6 runs (125 atoms): 135 to 645 s each on 16 vCPUs (AMD EPYC, Intel Xeon).", "levels of the glass in our DFT code, once with HSE06 and twice with dielectric-dependent PBE0, 6 runs (125 atoms): 434 to 827 s each on 16 vCPUs (AMD EPYC).", "melt and quench of the insulator on the channel with PET-MAD, 10 runs (275 atoms): 1,124 to 2,717 s each on 16 vCPUs (AMD EPYC, Intel Xeon).", "r²SCAN relaxation of the stack in our DFT code, 10 runs (275 atoms): 237 to 528 s each on 16 vCPUs (AMD EPYC, Intel Xeon)."]}